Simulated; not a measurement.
{"film": "amorphous In–Si–Zn oxide (In:Si:Zn = 3:1:2)", "defect": "one added H", "series": "Added H atoms in amorphous In–Si–Zn oxide (In:Si:Zn = 3:1:2), from site to site", "method": "Plane-wave PAW DFT in our DFT code, at the one k-point (¼, ¼, ¼) and at the film's own fixed lattice. r²SCAN found the structures, with the middle of a smooth cutoff at 330 eV in the searches and then at 540 eV. HSE06, DD-PBE0 and HISS are single points at those structures, at 510 eV. DD-PBE0 has 1/ε∞ = 0.282 of exact exchange, by the film's calculated ε∞, and HISS is a double range-separated hybrid. An even number of electrons was relaxed without spin, and then tested for a lower magnetic state in r²SCAN, but in the hybrids only at saddles with a narrow gap. \"HSE06, relaxed\" is no single point, but has each structure converged again in HSE06. At each charge DFT relaxed starting structures about the site, and for a full shell that stayed there a learned potential proposed more. The lowest form at the site was taken, which needn't be the lowest in the cell. Where hops were searched, it then settled, step by step, into any lower minimum that it reaches with its electrons kept, either over less than 0.2 eV or, if that minimum is no hop away, by a way no higher than its lowest hop. Values are for the settled form unless they say otherwise. H was searched throughout one sphere, of radius 3.5 Å about an O, so its forms lie at different places. At +1 it's a hydroxyl. At −1 it was searched as H⁻ on metal, and separately as a hydroxyl beside two electrons that metals trap within 4.2 Å of the H, and a level takes the lower of those in each method unless it says otherwise. That second search mostly began by drawing two metals together as the O between them made way, or by making room for a lone pair on any Sn, Sb or Ge. It had no learned potential, hops or settling, so how fast its form arises is unknown, and charge 0 wasn't started from it. A formation energy has the Fermi level at the conduction edge, counts O from ½O₂ and H from ½H₂ at rest, and has Kumagai and Oba's correction for a charge's images. A level (q/q′) is the Fermi level at which those charges tie. Levels are counted from the same method's conduction edge in the perfect cell, with its atoms at rest, so a negative one is in the gap and a positive one in the band. That edge is at Γ, from a 2×2×2 mesh. Electrons that spread over more than a quarter of the atoms are the band's, and give no value. Atoms' shares and charges, lengths and harmonic wavenumbers are r²SCAN's. A free energy adds the ideal gas and three modes for each atom that comes or goes, and no other change in the film's vibrations or edges. To see whether the glass itself had relaxed, each full shell's form was undone, with any missing O put back in the best of up to 25 holes. A form one hop away wasn't, and may include such a gain. It's the end of one of the lowest few hops, and others may end lower. A metal counts as bonded to O and to H within 2.65 and 2.45 Å for In, 2.15 and 1.95 Å for Si and 2.5 and 2.25 Å for Zn. A bond to O is broken or made if it passes that by 0.15 Å on both sides. Coordinates are in Å from the O, the vacant site, the H or the middle of two H.", "film's_making": "The film is modelled by 6 cubic and periodic cells of 145 atoms, with no surface and no hydrogen of their own. They're fully oxidised (In at +3, Si at +4, Zn at +2), so no cation dopes them, and they have no carriers. A learned potential cooled each from a melt, at 30 K/ps from 1,900 to 700 K, at no pressure. Its cations began mixed at random, and cells so small can't show whether they would separate. r²SCAN relaxed the cells to zero pressure, though a cube keeps a shear stress, mostly of 1 to 2 GPa, and aged them: it put a vacancy (neutral, and +2) or a proton at each O, or a hydride beside each metal atom, relaxed, undid that and relaxed again, and kept forms that were over 0.04 eV lower with no O–O or metal–metal bond. A wider search can still find lower ones. A sputtered or ALD film isn't made so, and its structure may differ.", "known_errors": "A random sample of defects was repeated, across some tens of amorphous oxides of In or Sn with various other cations. At the same structures, 34 r²SCAN levels differed in VASP by 0.03 eV, and 70 formation energies by 0.05 (root mean squares; 2 and 4% of the gap). From each method's conduction edge, 136 levels lay on average 0.53 eV higher in r²SCAN than in the RPA with G₀W₀'s edge, and 0.38 higher in HSE06 (20 and 14% of G₀W₀'s gap). DD-PBE0's and HISS's differed from the RPA's by 2 and 4% of it (root mean squares), though their gaps are 19 and 23% wider. None of those was a one-electron level, or that of a hydroxyl's own search. At 16 sites in ten oxides with other cations than In, Ga and Zn, about 50% more starts were added to r²SCAN's search for a hydroxyl at −1. Fourteen kept their energy within 0.05 eV. One came out 0.09 eV higher, and one 0.74 lower, which lowers its level by about a third of r²SCAN's gap. The following tests are of the same methods in amorphous In–Ga–Zn oxides. At 34 sites r²SCAN's search was repeated with twice the effort and another seed. Of their 60 forms, 49 kept their energy within 0.05 eV. Seven came out lower, by up to 0.4 eV (about 30% of r²SCAN's gap), and four higher, by up to 0.75. Forms in five compositions were relaxed again in cells eight times as large, in r²SCAN at the lower cutoff and with no new search. Some bare vacancies then gave their electrons to the band, and fell by 0.4 to 1.5 eV (30% of r²SCAN's gap or more), so the small cell can hold forms that a film wouldn't. They were all three neutral ones whose filled level lay within 0.3 eV of the conduction edge, three of 13 from there to 0.7, and seven of nine at +1 within 0.6, but none of 13 deeper forms. With electrons kept at the defect, 39 levels moved by 0.05 eV (root mean square; 4% of that gap), and 81 formation energies by 0.06, but 20 others, in which more than five atoms move over 0.5 Å, by 0.18 (15%). Those tests were made before the hydroxyl was searched at −1. With about twice the starts its energy stayed within 0.05 eV at 17 of 24 sites, fell at six, by up to 0.3 eV (about 25% of r²SCAN's gap), and rose at one, by 0.4. A site then also starts from the whole cell's other minima, which lowered about one in eight, by a median of 0.3 eV and up to 1.2. Others may be missed by as much. In cells eight times as large, 20 forms with two electrons trapped beside one H were relaxed again too. Five of the nine whose filled level lay over r²SCAN's conduction edge or within 0.3 eV of it gave them to the band, but none of 11 deeper ones. With their electrons kept, their levels moved by 0.05 eV (root mean square; 3% of r²SCAN's gap). With the hydroxyl, 13 r²SCAN levels differed in VASP by 0.02 eV (2% of the gap), and 11 lay on average 0.57 eV over the RPA's, HSE06's 0.36 over, DD-PBE0's 0.04 under and HISS's 0.06 over (19, 12, 1 and 2% of G₀W₀'s gap). The correction for images puts its whole charge at the H, which by a model of two point charges lowers its level by about 0.02 eV.", "lab_check": "Nothing that this method gives for defects in this film has been checked against measurements. Against six measured amorphous oxides with Sn or Mg, HSE06's gaps were on average 31% too narrow, and HISS's and DD-PBE0's 12 and 15% off (root mean squares). What follows is of the same method in oxides of In, Ga and Zn alone. We found no measured thermodynamic level or formation energy of this defect in an amorphous film, so those and their trends with composition are unchecked. r²SCAN and HSE06 make H a shallow donor in crystalline ZnO, In₂O₃ and β-Ga₂O₃, as H or muonium is observed to be, while DD-PBE0 and HISS put its (+1/−1) level 0.3 eV under β-Ga₂O₃'s conduction edge. In dense amorphous InGaZnO₄ each method makes the lowest H⁺ stabler than the lowest H⁻ up to the conduction edge, in all eight cells, and in HSE06 no neutral atom was stable at any of 58 sites, as measured carriers and muons imply. A hydroxyl beside two trapped electrons, which was searched after that check, is stabler than the cell's lowest H⁺ at the edge in one of them in DD-PBE0 and HISS, and in none in r²SCAN or HSE06. With no bar set, H⁻'s filled level there (at the 50 or so sites where it stood out from the valence band) was on average 27% shallower in HSE06 than a measured state that grows with H but may be OH's, and 3 to 6% deeper in HISS and DD-PBE0. Five of hydrogen's harmonic wavenumbers in crystalline ZnO and In₂O₃ were 5.3% from measured ones in r²SCAN (root mean square, with the stretches' anharmonicity taken out), which just misses our bar of 5%. HSE06's gap of amorphous InGaZnO₄ is 21% under measured ones, and DD-PBE0's and HISS's are 8 to 9% over.", "cell": {"atoms": "In30 Si10 Zn20 O85", "side_Å": 12.18, "film's_density_g/cm³": 5.81}, "site": "cell 1, site 87, an O that was chosen at random, apart from its cell's others", "cell's_gap_eV": {"r²SCAN": 1.55, "HSE06": 2.65, "DD-PBE0": 3.65, "HISS": 3.57, "HSE06, relaxed": 2.72}, "calculated_static_permittivity_in_the_correction": 13.3, "charges": [{"charge": "+1", "starting_structures": "60, of which 13 went to another place or bonding", "hydrogen_is": "a hydroxyl", "hydrogen": [{"nearest_O_Å": 0.969, "next_O_Å": 2.4, "between_those_O_Å": 2.7, "nearest_O's_metals": "In at 2.13 Å (5 O), In at 2.16 Å (5 O), In at 2.36 Å (6 O)", "Bader_charge_e": 0.58}], "from_the_chosen_site_Å": 3.32, "film's_change": {"furthest_move": "Zn by 0.67 Å", "move_over_0.5_Å": "2 Zn", "bonds_broken": "4 Zn–O", "bonds_made": "2 Zn–O"}, "atoms_within_3.5_Å_xyz": "H 0.00 0.00 0.00; O -0.87 -0.40 -0.18; O 0.66 -1.54 1.72; In -1.84 -0.10 1.73; In -1.44 0.30 -2.11; O -0.47 1.41 2.18; O 1.95 0.25 -1.83; In -0.48 -2.67 0.34; In 2.45 -1.20 0.57; O 1.45 -2.45 -0.76; O 2.70 0.90 1.07; O -2.09 2.18 -1.07; O 1.30 2.94 -0.53; O -0.50 -1.32 -2.96; In 1.15 2.66 1.56", "H's_wavenumbers_cm⁻¹": [3704, 829, 719], "formation_energy_eV": {"r²SCAN": -0.49, "HSE06": -0.29, "DD-PBE0": 0.13, "HISS": 0.08, "HSE06, relaxed": -0.27}, "of_which_the_images'_correction_in_r²SCAN_eV": 0.11, "a_lower_form_one_hop_away": {"hop": "the proton moves to another O", "barrier_in_r²SCAN_eV": 0.31, "formation_energy_eV": {"r²SCAN": -0.66, "HSE06": -0.48, "DD-PBE0": -0.05, "HISS": -0.06, "HSE06, relaxed": -0.45}}, "to_add_for_a_free_energy_eV": {"for its H, against 0.05 bar of H₂": {"100 °C": 0.44}}}, {"charge": "0", "searched_without": "any start from the hydroxyl beside trapped electrons, which with one electron may be a form too, and the lowest", "starting_structures": "2, of which 1 gave electrons to the conduction band", "hydrogen_is": "H on metal", "hydrogen": [{"nearest_O_Å": 1.987, "its_metals": "Zn at 1.76 Å (4 O), In at 2.43 Å (5 O)", "Bader_charge_e": -0.12}], "from_the_chosen_site_Å": 2.5, "film's_change": {"furthest_move": "O by 0.69 Å", "move_over_0.5_Å": "3 O", "bonds_broken": "2 In–O", "bonds_made": "3 In–O"}, "formation_energy_eV": {"r²SCAN": 2.14, "HSE06": 2.45, "DD-PBE0": 2.48, "HISS": 2.59}}, {"charge": "−1", "searched_as": "H⁻ on metal", "starting_structures": "45, of which 13 went to another place or bonding and 6 gave electrons to the conduction band", "hydrogen_is": "H on metal", "hydrogen": [{"nearest_O_Å": 2.341, "its_metals": "Zn at 1.66 Å (4 O), In at 1.99 Å (5 O)", "Bader_charge_e": -0.47}], "from_the_chosen_site_Å": 2.37, "film's_change": {"furthest_move": "O by 0.76 Å", "move_over_0.5_Å": "3 O", "bonds_broken": "2 In–O", "bonds_made": "3 In–O"}, "atoms_within_3.5_Å_xyz": "H 0.00 0.00 0.00; Zn -0.57 0.70 1.39; In 1.26 -1.17 -1.01; O -0.81 -1.75 -1.32; O 1.36 0.39 2.15; O 2.59 0.50 -0.20; O -0.88 2.48 0.44; O -2.19 -0.51 1.48; O 0.88 0.18 -2.63; In -1.48 -2.46 0.60; In -1.30 -0.03 -2.68; O 1.65 -2.43 0.62; Si -0.29 2.93 -1.01; Zn 2.11 2.06 1.05; O -1.17 2.15 -2.13; O 1.34 2.82 -1.22; In 2.85 -0.91 1.57", "H's_wavenumbers_cm⁻¹": [1640, 802, 594], "highest_filled_Kohn–Sham_level_with_over_8%_on_H,_where_near_or_over_the_valence_edge_eV": {"r²SCAN": -0.82, "HSE06": -1.65, "DD-PBE0": -2.61, "HISS": -2.4, "HSE06, relaxed": -1.72}, "formation_energy_eV": {"r²SCAN": 1.5, "HSE06": 1.43, "DD-PBE0": 1.0, "HISS": 1.1, "HSE06, relaxed": 1.4}, "of_which_the_images'_correction_in_r²SCAN_eV": 0.12, "to_add_for_a_free_energy_eV": {"for its H, against 0.05 bar of H₂": {"100 °C": 0.3}}}, {"charge": "−1", "searched_as": "a hydroxyl beside two trapped electrons", "starting_structures": "98, of which 20 went to another place or bonding, 53 gave electrons to the conduction band and 4 trapped their charge elsewhere in the film", "hydrogen_is": "a hydroxyl", "hydrogen": [{"nearest_O_Å": 0.99, "next_O_Å": 1.6, "between_those_O_Å": 2.59, "nearest_O's_metals": "Zn at 2.12 Å (4 O), In at 2.24 Å (5 O), In at 2.30 Å (6 O)", "Bader_charge_e": 0.61}], "trapped_electrons": {"of_the_highest_filled_level": "In with 4 O has 20% (and gains 0.63 e), In with 4 O has 14% (and gains 0.43 e)", "closest_of_those_metals": "In–In at 2.75 Å, against 3.38 in the perfect film"}, "from_the_chosen_site_Å": 3.33, "film's_change": {"furthest_move": "O by 0.85 Å", "move_over_0.5_Å": "1 O and 1 In", "bonds_broken": "3 In–O"}, "atoms_within_3.5_Å_xyz": "H 0.00 0.00 0.00; O -0.98 0.08 -0.11; O 1.60 0.02 -0.06; Si 1.63 -1.63 -0.15; Zn -1.31 1.20 1.66; O 0.55 -2.17 -1.24; In -1.00 0.87 -2.20; O 1.10 -2.09 1.34; In -2.01 -1.83 -0.85; O 0.51 2.32 1.74; Zn 2.25 1.19 -1.54; O 0.61 2.24 -1.95; In 2.28 1.05 1.74; O -2.15 -0.52 2.33; O -2.28 2.17 -1.21; In -0.85 -2.30 2.33", "H's_wavenumbers_cm⁻¹": [3192, 1110, 955], "trapped_electrons'_Kohn–Sham_level_eV": {"r²SCAN": 0.02, "HSE06": -0.48, "DD-PBE0": -1.34, "HISS": -0.92, "HSE06, relaxed": -0.65}, "formation_energy_eV": {"r²SCAN": 1.01, "HSE06": 0.64, "DD-PBE0": 0.21, "HISS": 0.25, "HSE06, relaxed": 0.6}, "of_which_the_images'_correction_in_r²SCAN_eV": 0.04, "to_add_for_a_free_energy_eV": {"for its H, against 0.05 bar of H₂": {"100 °C": 0.44}}, "relaxed_at_+1,_in_r²SCAN_at_the_lower_cutoff": {"over_the_form_given_at_+1_eV": 0.21, "film's_furthest_atom_from_its_first_place_Å": 0.45}}], "level_(+1/−1)_from_the_conduction_edge_eV": {"r²SCAN": 0.75, "HSE06": 0.46, "DD-PBE0": 0.04, "HISS": 0.09, "HSE06, relaxed": 0.44}, "that_level_with_each_form_at_−1_eV": {"searched as H⁻ on metal": {"r²SCAN": 1.0, "HSE06": 0.86, "DD-PBE0": 0.44, "HISS": 0.51, "HSE06, relaxed": 0.83}, "searched as a hydroxyl beside two trapped electrons": {"r²SCAN": 0.75, "HSE06": 0.46, "DD-PBE0": 0.04, "HISS": 0.09, "HSE06, relaxed": 0.44}}, "that_level_with_the_lower_forms_one_hop_away_eV": {"r²SCAN": 0.83, "HSE06": 0.56, "DD-PBE0": 0.13, "HISS": 0.16, "HSE06, relaxed": 0.53}, "stable_charge_at_the_conduction_edge,_before_any_hop": {"r²SCAN": "+1", "HSE06": "+1", "DD-PBE0": "+1", "HISS": "+1", "HSE06, relaxed": "+1"}, "those_methods_agree_on_it": true, "notes": ["At charge 0, in relaxed HSE06, the electrons lie in the conduction band, so there is no value.", "At charge 0, the program warns of gap_may_close in relaxed HSE06.", "At charge 0, relaxing in HSE06 led to another structure, with a move of 0.8 Å, so that has no value.", "In the second form at −1, in r²SCAN, the highest filled level lies over the conduction edge or within 0.3 eV of it, so in a larger cell the band may take its electrons."], "note_on_the_runs": "A run of rough relaxations has up to four, with the time of all and the steps of the longest.", "run_times": ["rough r²SCAN relaxations of a search, in our DFT code, 62 runs (145 to 146 atoms): 53 to 1,894 s each on 4 vCPUs (AMD EPYC, Intel Xeon).", "relaxations with a learned potential, and not DFT, 2 runs (146 atoms): 4 to 7 s each on one shared H100.", "r²SCAN relaxation and single point, in our DFT code, 7 runs (145 to 146 atoms): 111 to 446 s each on 8 vCPUs (AMD EPYC, Intel Xeon).", "single points in HSE06, DD-PBE0, HISS, with the search for lower states, in our DFT code, 5 runs (145 to 146 atoms): 43 to 67 s each on one H100.", "HSE06 relaxation and single point, in our DFT code, 5 runs (145 to 146 atoms): 20 to 58 s each on one H100.", "r²SCAN force constants by finite differences, in our DFT code, 3 runs (146 atoms): 249 to 471 s each on 8 vCPUs (Intel Xeon).", "the molecule H₂ in each method, in our DFT code (2 atoms): 59 s on one H200.", "single points in r²SCAN, HSE06, DD-PBE0, HISS, with the search for lower states, in our DFT code (145 atoms): 98 s on one H100.", "single points in HSE06, with the search for lower states, in our DFT code (145 atoms): 28 s on one H100."]}